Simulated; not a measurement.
{"formula": "US4Cl", "space_group": "P-1", "property": "magnetic ordering temperature, exchange couplings and magnons", "method": {"name": "r²SCAN+rVV10 fit to collinear orders' energies, with a classical Monte Carlo", "program": "The DFT code and UppASD 6.0.2", "known_error": "Our tests had too few crystals with such spins to give its error."}, "notes": ["These values belong to the calculated collinear order, which may well not be the real one, and another order would have others.", "The couplings are from the energies of collinear orders, with the relaxed crystal held. 14 runs were made, in cells of up to 48 atoms. The k-meshes have 20 to 40 points.", "The Curie–Weiss temperature is much rougher than an ordering temperature, and can have the wrong sign where couplings compete.", "With the same couplings, quantum spins S would have mean-field and Curie–Weiss temperatures (S + 1)/S times as large as these classical ones.", "The remaining notes are on the crystal's structure and ground state.", "A partly filled 5f shell has several states in r²SCAN, and a calculation can end in one that is up to 0.1 eV per atom above the lowest, with another gap and another ranking of the magnetic orders. An order of the 5f electrons can distort a crystal far more here than it really does: in our tests it strained a cubic one by 3.5%.", "The ground state's moments on uranium are the spins alone, without the orbital moments that spin–orbit coupling brings. The real moments on uranium, and their order, may be quite different, or they may vanish.", "r²SCAN puts the filled 5f levels of uranium too high and the empty ones too low, so the real gap may be much wider than r²SCAN's.", "With spin–orbit coupling a gap in r²SCAN+rVV10 is usually too narrow, so it needn't be nearer the real one than the gap without.", "r²SCAN+rVV10 can choose the wrong magnetic order, or give one to a crystal that really has none."], "caution": "Some of these results are doubtful; see the notes after them.", "values": {"neel_temperature_K": null}, "structure": {"cell": {"a": 3.734, "b": 5.786, "c": 6.961, "alpha": 75.71, "beta": 75.07, "gamma": 89.75}, "sites": [["U", "1a", 0, 0, 0], ["S", "2i", 0.3416, 0.0987, 0.27], ["S", "2i", 0.3972, 0.7466, 0.2791], ["Cl", "1c", 0, 0.5, 0]], "relaxed_in": "r²SCAN+rVV10", "starting_structure": "a guess, made by putting other elements into another crystal's structure, and relaxing or resizing it with learned potentials"}, "ground_state": {"method": "r²SCAN+rVV10", "program": "dft", "energy_above_hull_meV_per_atom": 45, "magnetic_order": "antiferromagnetic", "kind_of_order_is_decided_in_this_method": false}, "notes_on_the_results": {"notes": ["Because of the f moments of U, none of the figures below is given as a value.", "They are fitted to E = −Σ J e·e over pairs of unit vectors, so a positive J favours parallel spins. There are 7 couplings, out to 7.5 Å, which take in those of longer bonds. Of the couplings, 3 are too small to tell from none, and taken as none. The fit misses the energies by 0.20 meV per spin, where those energies span 11 meV per spin. So large a misfit could hide weak couplings that matter, so the results are rough. The spins are U 1.0 μB, by the orders' net moments. Spin–orbit coupling is left out, and the functional describes the f moments of U badly, so what follows may be far from the truth.", "The chief couplings in meV, each with the first atom's number of such neighbours and how their spins lie: U–U +5.10 (2 at 3.73 Å, parallel), −0.29 (2 at 5.79 Å, opposed), +0.13 (2 at 6.90 Å, opposed), +1.12 (2 at 7.47 Å, parallel).", "All of one atom's couplings add up to: U +12.8 meV. In such a sum each counts as positive where it favours this order. In the model, parallel spins lie 0.32 meV per spin above this order, with the structure held.", "In the model this order is stable against every small turn, so no spiral, canting or other order lies lower.", "In a classical Monte Carlo (UppASD) it orders at 9.0 K, against 49 K in mean field. In one direction its order has next to no stiffness, since its layers or chains are hardly coupled or since couplings cancel, and a lone layer or chain of such spins never quite orders. So the Monte Carlo's figure is only an estimate: the temperature at which the order spreads across the finite sample that was simulated, or across one of its layers. Whether and where the real crystal orders would depend on its anisotropy and on quantum fluctuations, which are left out. The Curie–Weiss temperature is +47 K for these classical spins.", "Magnons, by UppASD's linear spin-wave theory without anisotropy: their band is 41 meV wide, and long waves travel at 2.9 km/s in the fastest direction. The long waves' speed in the slowest direction couldn't be settled.", "The remaining notes are on the crystal's structure and ground state.", "The crystal's relaxation began in space group C2/c with 12 atoms in the primitive cell, and didn't keep that symmetry.", "The magnetic order is undecided, since the lowest states are too close to rank with confidence.", "The gap depends on the order: in r²SCAN+rVV10 and on the same k-points, another state, with a net moment of 1.0 μB per formula unit, has a gap that is 0.16 eV narrower."]}, "run_times": {"this_property": ["r²SCAN+rVV10 single point, 14 runs (spin-polarised): from 26 s (48 atoms, 20 k-points) to 79 s (48 atoms, 24 k-points) on 16 vCPUs, summing to 10 min.", "UppASD, classical Heisenberg Monte Carlo temperature scan with the model's ground state and spin waves (4 spins and 16 couplings per cell, supercells of some thousands of spins): 13 s on 16 vCPUs (Intel Xeon).", "Together these used 2.8 vCPU-hours."]}}